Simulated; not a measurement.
{"formula": "V(CO3)2", "space_group": "P2_1/c", "property": "band gap and magnetic moments under pressure", "method": {"name": "r²SCAN+U (U = 1 eV on V), from cells of slightly less and more volume with the shape and atoms relaxed, at 0 K", "program": "dft", "known_error": "In our tests of r²SCAN on nine mostly stiff crystals without moments, the gap's dE/d ln V was on average 1.0 eV from the measured one and its dE/dP 7 meV per GPa, though a soft crystal's error per GPa can be many times that, and those tests say nothing of a magnet's slopes."}, "notes": ["The remaining notes are on the crystal's structure and ground state.", "r²SCAN+U can choose the wrong magnetic order, or give one to a crystal that really has none.", "A U can give moments to a compound with one d electron that really has none, as it does the metal SrVO₃, and VO₂, whose ions really pair."], "caution": "Some of these results are doubtful; see the notes after them.", "structure": {"cell": {"a": 4.556, "b": 5.454, "c": 9.163, "beta": 120.24}, "sites": [["V", "2a", 0, 0, 0], ["C", "4e", 0.331, 0.2306, 0.8251], ["O", "4e", 0.0717, 0.1941, 0.8376], ["O", "4e", 0.3093, 0.2043, 0.1863], ["O", "4e", 0.3654, 0.7021, 0.5449]], "relaxed_in": "r²SCAN+U (U = 1 eV on V)", "starting_structure": "a calculated one from the Alexandria database"}, "values": {"gap_slope_with_pressure_meV_per_GPa": -62.3, "gap_slope_with_log_volume_eV": 1.0, "least_direct_gap_slope_with_log_volume_eV": 0.71, "log_moment_slope_with_log_volume": 0.09, "hydrostatic_bulk_modulus_GPa": 16.1}, "ground_state": {"method": "r²SCAN+U", "program": "dft", "energy_above_hull_meV_per_atom": 53, "band_gap_eV": 1.11, "magnetic_order": "ferromagnetic"}, "notes_on_the_results": {"notes": ["With 2% less and more volume (steps of 0.02 in ln V), and the shape and atoms relaxed, in the same magnetic order, the pressure changes by +0.37 and −0.28 GPa, which is a bulk modulus of 16.1 GPa. Each 1% of volume changes a by −0.04%, b by 1.21% and c by −0.20%, and the angles too.", "The r²SCAN+U gap changes by −18 meV when squeezed and by +22 meV when stretched, so dE/d ln V is 1.00 eV and dE/dP is −62.3 meV per GPa.", "The least direct gap changes by −13 meV when squeezed and by +15 meV when stretched, so its dE/d ln V is 0.71 eV and its dE/dP is −44.0 meV per GPa.", "The integral of the spin density's size, which is 0.14 μB per atom, changes by −0.18% when squeezed and by +0.18% when stretched, so d ln m/d ln V is 0.09. The net moment doesn't change.", "A slope of under 1 eV in the volume is within the method's error, so even its sign is unsure."]}, "run_times": {"this_property": ["r²SCAN+U relaxation in a fixed cell, 7 runs (18 atoms, 180 k-points, spin-polarised): from 20 s (2 steps) to 48 s (8 steps) on 16 vCPUs (AMD EPYC), summing to 4.2 min.", "r²SCAN+U single point with band energies, 3 runs (18 atoms, 180 k-points, spin-polarised): from 16 s (bands at 56 k-points) to 18 s (bands at 71 k-points) on 16 vCPUs (AMD EPYC), summing to 51 s.", "Together these used 80 vCPU-minutes."]}}